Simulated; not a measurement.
{"formula": "HgZn3O4", "space_group": "Pmn2_1", "property": "spontaneous polarisation and its reversal", "method": {"name": "r²SCAN, by the Berry phase along a path from a relaxed non-polar structure, at 0 K", "program": "The DFT code, with our own scripts for that structure, the path, the branch and the barrier", "known_error": "The error of these figures isn't known, since our tests against measurement counted no such run."}, "notes": ["Of six far references that were found, DFT was given only the two that a learned potential, PET-OMat, chose after relaxing each itself. No value here is the potential's.", "Spin–orbit coupling, which the path leaves out, may narrow the gap along it, and if it closes the gap the polarisation doesn't hold.", "The remaining notes are on the crystal's structure and ground state.", "The ground state's two gaps alone don't show whether spin–orbit coupling has inverted the bands.", "The gap of an oxide of Zn, Cd, In or tetravalent Sn in r²SCAN is often half the real one."], "caution": "Some of these results are doubtful; see the notes after them.", "values": {"spontaneous_polarisation_μC_per_cm2": null, "switching_barrier_upper_bound_meV_per_atom": null, "polar_well_depth_upper_bound_meV_per_atom": null, "ideal_switching_field_upper_bound_MV_per_cm": null}, "structure": {"cell": {"a": 6.677, "b": 5.777, "c": 5.411}, "sites": [["Hg", "2a", 0, 0.1637, 0], ["Zn", "2a", 0, 0.8217, 0.4977], ["Zn", "4b", 0.2486, 0.336, 0.4956], ["O", "2a", 0, 0.157, 0.4234], ["O", "2a", 0, 0.7935, 0.861], ["O", "4b", 0.2266, 0.6501, 0.3578]], "relaxed_in": "r²SCAN", "starting_structure": "a calculated one from the Alexandria database"}, "ground_state": {"method": "r²SCAN", "program": "dft", "energy_above_hull_meV_per_atom": 54, "magnetic_order": "none"}, "notes_on_the_results": {"notes": ["This run failed a check, so its figures are only in these notes, as calculated, and aren't given as values. In r²SCAN the crystal's own gap is only 0.11 eV, under our limit of 0.15 eV, below which a Berry phase may not be converged.", "The polarisation came out as 79.8 μC/cm², along +c. The polarisation is the change from the reference, a non-polar structure halfway to the reversed crystal, on the one branch that the Berry phase follows over 7 points of a path from there to the crystal, which are interpolated and not relaxed. It is the charge that this route carries, and one that moves other atoms, or turns whole molecules, can give another size or the opposite sign.", "Relaxed with its symmetry held, the reference has space group Pmmn, and came out 96.6 meV per atom above the crystal.", "With its own axes and origin (choice 2), it has a = 4.815 Å, b = 7.011 Å and c = 6.061 Å, with Hg at 2a (0.25, 0.25, 0.1659), Zn at 2b (0.25, 0.75, 0.1712), Zn at 4e (0.25, 0.5026, 0.6663), O at 2a (0.25, 0.25, 0.7978), O at 2b (0.25, 0.75, 0.8412) and O at 4e (0.25, 0.5234, 0.3492).", "From the reference to the crystal, the crystal's sites move along the polarisation by Hg +0.68, Zn1 +0.66, Zn2 +0.65, O1 +0.26, O2 −0.08 and O3 −0.09 Å, measured from the mean of the O atoms.", "Barrier to reversal: 96.6 meV per atom, since the reference is the top of the path. Another route could be easier.", "Ideal switching field: 24.4 MV/cm, from the path's steepest slope of the energy against the polarisation, with the whole crystal turning over at once. Real crystals switch at far lower fields, by moving the walls between domains, if they don't break down first.", "The path has a gap at every point that was calculated, and the reference's is 0.07 eV.", "The search went on to far references, which take a large shear, or a shift of over 1.2 Å for some atom or 0.56 Å as a root mean square. Their paths' values are printed only for comparison, since a real crystal may well not switch by so long a route.", "A far one, in space group P-1, lies 170 meV per atom above the crystal. Its unrelaxed path's barrier is 488 meV per atom, and it carries 38.2 μC/cm².", "A far one, in space group Pmna, lies 205 meV per atom above the crystal. It gives no polarisation, since it has no gap, or nearly none, in r²SCAN (whose gaps are usually too narrow)."]}, "run_times": {"this_property": ["r²SCAN relaxation, 6 runs (16 atoms): from 8 s (96 k-points, 2 steps) to 22 s (90 k-points, 10 steps) on 16 vCPUs (AMD EPYC), summing to 82 s.", "r²SCAN single point, 3 runs (16 atoms): from 12 s (420 k-points) to 15 s (180 k-points) on 16 vCPUs (AMD EPYC), summing to 39 s.", "r²SCAN single point with band energies, 4 runs (16 atoms): from 13 s (240 k-points, bands at 207 k-points) to 20 s (120 k-points, bands at 51 k-points) on 16 vCPUs (AMD EPYC), summing to 66 s.", "r²SCAN single point with band energies (16 atoms, 240 k-points, bands at 15 k-points): 19 s on 4 vCPUs (AMD EPYC).", "r²SCAN single point with Berry-phase polarisation, 7 runs (16 atoms, 252 k-points): 81 s to 2.6 min each on 4 vCPUs (AMD EPYC), summing to 14 min.", "r²SCAN single point with Berry-phase polarisation, 10 runs (16 atoms, 252 k-points): 80 s to 2.3 min each on 16 vCPUs (AMD EPYC), summing to 17 min.", "The learned potential PET-OMat, screening of polarisation-switching paths (16 atoms, 6 paths): 26 s on 4 vCPUs (Intel Xeon).", "Together these used 6.5 vCPU-hours."]}}